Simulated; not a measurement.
{"material": "amorphous As₁₅Te₈₅", "family": "infrared chalcogenide glasses", "design": {"base": "Te", "second": "As", "second_percent": 15, "third": null, "third_percent": 0, "fourth": null, "fourth_percent": 0}, "nominal_atomic_percent": {"As": 15.0, "Te": 85.0}, "method": "One cell of this glass. A learned potential (a NEP) made a melt of about 100 atoms at 1400 K. The DFT code then cooled it on r²SCAN+rVV10's own forces, from 1200 to 300 K at 14 K/ps under 0.3 GPa, at Γ, with large-core PAW datasets, a cutoff of 300 eV, a smearing of 0.15 eV, steps of 12 fs and a loose convergence of the electrons. It then relaxed the atoms and the volume at 0 K, with its usual datasets. One cell's values scatter about the glass's. The load was chosen to bring six trial glasses near their measured densities when a learned potential cooled them. So fast a quench leaves more disorder than a real glass has, and the composition may really crystallise or unmix. The DFT code calculated the cells in r²SCAN+rVV10 at Γ, without spin. A cell counts as relaxed if no force is over 0.15 eV/Å. A learned potential proposes how the ions follow a strain or a field, and directions in which it slides are pinned. That can leave one cell's modulus a fifth too high. The moduli are Voigt's averages, an upper bound. Neighbours are counted within 0.4 Å of the sum of their covalent radii but not across four-membered rings, and their means are over the atoms. The mean bond length averages each kind of bond's median. The formation energy is from the elements' crystals, in the same build and at the same cutoff but on their own k-meshes, with no correction. The electrons' responses are plain r²SCAN's. ε∞ and the Born charges are by perturbation theory, on a shifted 2×2×2 mesh. The spectrum is the DFT code's, of independent electrons on a 2×2×2 mesh, with the empty bands raised by HSE06's shift. Tauc's line is fitted where α is 100,000 to 400,000 per cm. The index is at 1550 nm, from that spectrum alone. The index leaves out the defects' absorption, below the Tauc gap or under 0.25 eV in r²SCAN. From that cut up to the foot of the range of Tauc's fit, or to 0.2 eV above the cut if that is higher, ε₂ is capped by a curve of Tauc's form, (1 − cut/E)², which is scaled to meet the spectrum there, so that ε₂ falls to zero with no step. That shape is a choice. The cut, and the share of ε₂ that the cap keeps, are the whole glass's. A nearly gapless cell's index can be a fifth from the others'. In plain r²SCAN this cell's gap is 0.77 eV at Γ, but 0.58 eV on the spectrum's mesh, so a gap at Γ overstates its band gap.", "check_against_measurements": "None of these values has been checked against measurements.", "atoms_in_the_cell": {"As": 14, "Te": 83}, "density_g_per_cm3": 5.577, "youngs_modulus_gpa": null, "mean_coordination": 2.268, "mean_bond_length_angstrom": 2.75, "formation_energy_ev_per_atom": 0.109, "static_dielectric_constant": 24.345, "refractive_index": 4.318, "tauc_gap_ev": 0.726, "bulk_modulus_gpa": null, "shear_modulus_gpa": null, "electronic_dielectric_constant": 16.237, "hse06_gap_between_levels_at_gamma_ev": 1.054, "failures": [], "structure_relaxed_by_dft": {"cubic_cell_side_angstrom": 15.133, "positions_angstrom": {"As": [[4.21, 7.596, 14.911], [7.14, 3.401, 4.457], [9.075, 11.976, 2.387], [4.895, 5.153, 13.122], [0.935, 2.161, 12.927], [11.307, 11.726, 13.279], [14.748, 12.275, 2.76], [4.929, 2.271, 5.124], [1.923, 3.83, 11.339], [1.25, 14.342, 5.776], [12.977, 14.747, 12.892], [13.151, 13.653, 1.402], [14.327, 7.22, 4.352], [9.364, 9.518, 2.383]], "Te": [[2.255, 8.9, 0.924], [0.44, 14.663, 8.289], [5.007, 12.247, 0.841], [0.882, 1.79, 5.199], [12.793, 3.434, 4.186], [6.327, 11.61, 7.857], [10.807, 12.661, 4.251], [11.55, 4.461, 1.727], [8.677, 11.538, 13.503], [12.778, 12.565, 8.962], [10.509, 7.396, 9.504], [9.065, 1.931, 5.412], [14.488, 1.313, 2.708], [3.645, 11.997, 3.239], [14.006, 13.45, 5.049], [2.793, 13.562, 9.324], [14.276, 3.605, 14.315], [4.53, 3.945, 7.105], [1.688, 13.802, 2.349], [11.592, 1.331, 14.41], [7.55, 4.091, 8.67], [11.151, 5.189, 5.778], [10.174, 4.49, 9.462], [12.813, 7.331, 6.537], [4.592, 9.109, 12.771], [0.006, 8.729, 8.944], [1.482, 2.584, 1.372], [7.701, 3.109, 0.298], [10.752, 7.842, 14.367], [1.016, 5.179, 2.16], [14.725, 10.549, 6.808], [2.671, 5.272, 4.375], [3.163, 14.881, 12.89], [8.96, 0.012, 8.362], [15.132, 9.049, 14.349], [13.225, 1.65, 7.014], [5.576, 0.023, 6.376], [4.862, 12.746, 12.393], [8.64, 2.194, 11.383], [12.702, 8.539, 2.777], [8.976, 13.441, 10.552], [4.463, 7.859, 7.14], [8.191, 8.123, 8.242], [5.053, 5.778, 2.972], [14.406, 1.079, 11.263], [7.422, 0.337, 13.023], [2.389, 5.753, 13.277], [8.652, 9.151, 4.907], [6.966, 9.982, 9.964], [7.13, 11.965, 4.219], [7.35, 5.38, 6.197], [9.667, 5.831, 3.255], [3.504, 6.813, 9.495], [8.251, 8.796, 13.372], [6.94, 8.957, 1.24], [14.154, 11.998, 11.319], [4.41, 3.08, 11.521], [10.358, 11.323, 9.366], [5.75, 6.835, 11.185], [8.423, 4.424, 13.13], [6.431, 14.543, 3.147], [12.137, 9.325, 12.504], [13.624, 7.101, 0.546], [7.661, 6.125, 0.949], [11.308, 1.355, 9.077], [4.419, 0.28, 0.244], [3.823, 10.537, 7.296], [11.294, 10.138, 5.412], [9.523, 14.627, 14.724], [8.927, 0.678, 2.95], [11.884, 11.415, 0.689], [13.835, 4.165, 9.001], [1.013, 9.021, 4.973], [1.258, 10.578, 10.535], [4.57, 0.53, 8.963], [0.632, 5.074, 7.279], [5.487, 8.491, 3.704], [12.351, 4.347, 12.462], [4.902, 3.048, 0.632], [3.147, 11.241, 14.145], [2.116, 2.726, 7.912], [13.693, 6.285, 11.037], [14.878, 14.028, 14.581]]}}, "notes_on_the_results": {"why_null": "Values of youngs_modulus_gpa, bulk_modulus_gpa and shear_modulus_gpa that aren't known to be sound are left out."}, "run_times": ["melt and quench on a learned NEP in LAMMPS, and an anneal on PET-MAD-S 1.6, of which only 4 hot melts are used here, 6 runs (97 to 104 atoms): 638 to 865 s each on 4 vCPUs (Intel Xeon).", "r²SCAN+rVV10 dynamics in the DFT code, for one of a quench's four stages, 16 runs (97 to 104 atoms): 2,196 to 7,435 s each on 16 vCPUs (AMD EPYC, Intel Xeon).", "r²SCAN+rVV10 relaxation, 4 runs (97 to 104 atoms): 117 to 751 s each on 8 vCPUs (AMD EPYC, Intel Xeon).", "r²SCAN+rVV10 elastic constants in the DFT code, with the ions' moves proposed by the learned potential PET-MAD-S 1.6, 4 runs (97 to 104 atoms): 256 to 599 s each on 16 vCPUs (AMD EPYC, Intel Xeon).", "r²SCAN optical spectrum and HSE06 levels in the DFT code, 4 runs (97 to 104 atoms): 190 to 284 s each on 16 vCPUs (Intel Xeon).", "r²SCAN response to a field in the DFT code, 2 runs (97 atoms): 837 to 1,378 s each on 16 vCPUs (Intel Xeon).", "r²SCAN+rVV10 force constants in the DFT code, along moves proposed by the learned potential PET-MAD-S 1.6, 3 runs (97 to 104 atoms): 225 to 320 s each on 16 vCPUs (Intel Xeon).", "r²SCAN response to a field in the DFT code, with no result as it ran out of memory: 407 s on 16 vCPUs (Intel Xeon).", "r²SCAN response to a field in the DFT code (104 atoms): 388 s on 32 vCPUs (AMD EPYC)."]}